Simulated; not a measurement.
{"material": "amorphous SiO₂/largely crystalline HfO₂ with an oxide layer of 75% Ce and 25% Ga", "family": "dipole layers between amorphous silica and largely crystalline hafnia", "design": {"dopant": "Ce", "codopant": "Ga", "share": 25}, "added_cations_1e14_per_cm2": {"Ce": 5.44, "Ga": 1.81}, "method": "Learned potentials made this structure. NEP89 quenched the two films, and PET-MAD relaxed them, and then, with every mass set to 25 u, melted the middle of the stack at 5000 K, held it at 3200 K for 4.5 ps, cooled it to 1400 K in 9 ps and then to 100 K, and relaxed it. r²SCAN at 500 eV (PAW, Γ point, dipole correction) then relaxed it for up to 12 steps, towards 0.12 eV/Å. Atoms tagged 0 stayed where the potentials put them, and those tagged 2 moved as one body. The undoped stacks' and crystalline oxides' values were calculated beforehand in the DFT code, with the same PAW files. A threshold shift is the vacuum step of a blank, which is the same stack with a layer of HfO₂, less this stack's.", "check_against_measurements": "This method missed its check: for six elements, differences between mean shifts were 0.32 V off, where 0.25 was allowed and predicting no change gives 0.44. That supports a large change's direction, and not its size. The other quantities are unchecked. No measured shift was compared for Ce. No measured shift was compared for Ga.", "limits": "There is no silicon channel, gate metal or fixed charge, and the layer was put at the interface by hand. The potentials have no explicit long-range electrostatics. PET-MAD's energies favour large dipoles more than r²SCAN's do, so it probably exaggerates differences between layers. The slab's free faces can set its gap. The melt's height is fixed by an assumed volume for each oxide, which the added thickness mostly repeats.", "note": "This is one small glass. Its step scatters from glass to glass by 0.6 to 1.2 V, depending on the layer, so only the mean of many is a prediction. A state's shares are as the DFT code divides it among the atoms, and another division would give other shares.", "zero_of_the_shifts": "The blank only adds HfO₂ to HfO₂, which should shift nothing, yet its vacuum step lies 0.26 ± 0.05 V from that of the stack with no layer, for an unknown cause. So the zero of these shifts is unsure by about that much, and those from the blank were mostly more negative than the measured ones.", "threshold_shift_of_all_cells_V": {"mean": -0.463, "standard_error": 0.065, "cells": 123, "mean_from_the_stack_with_no_layer": -0.201}, "r2SCAN": {"vacuum_step_hafnia_less_silica_eV": -1.347, "slab_gap_eV": 1.422, "highest_filled_state_shares": {"Si": 0.0, "O": 0.94, "Hf": 0.04, "Ce": 0.01, "Ga": 0.0}, "lowest_empty_state_shares": {"Si": 0.0, "O": 0.03, "Hf": 0.0, "Ce": 0.97, "Ga": 0.0}, "threshold_shift_V": -0.628, "largest_force_left_eV_per_angstrom": 0.099, "dopants": {"Ce": {"effective_coordination_number": 5.25, "oxygen_bond_angstrom": 2.246, "share_of_its_oxygens_on_Si": 0.37, "share_of_its_oxygens_on_Hf": 0.6}, "Ga": {"effective_coordination_number": 4.64, "oxygen_bond_angstrom": 1.926, "share_of_its_oxygens_on_Si": 0.3, "share_of_its_oxygens_on_Hf": 0.6}}, "Si_O_Si_bridges": 42, "oxygens_on_one_Si": 12, "O_O_bonds": 0}, "structure_from_the_learned_potentials": {"cell_angstrom": [10.5, 10.5, 29.0], "elements": "Si Si O O O Si O Si Si O O Si O O Si O O O O O O Si O O Si Si Si Si O O O Si O O O O Si O Si O O O O O Si O O O Si O O Si O Si O O Si O O O Si O Si O O O O O Si O Si O O O O Hf O Hf O Hf O O Hf O Hf Hf O O Hf O O O Hf O Hf O Hf O O O Hf O Hf O Hf Hf O Hf O O O O O O O O O O O O Hf O O O O Hf Hf O O Hf O O O Hf Hf Hf O Hf O O Hf O O O O O Ce Ce O O O O O O Ce O O Ga Ce O Ce O Ga O O O Ce", "tags": "01101100010001111011011010111101100111011111110010010011101000001100010021211111222212222112121221111122111221211121212122121212122221222111221111111111111111111111111", "positions_angstrom": [[5.265, 9.789, 6.191], [7.569, 5.771, 9.248], [4.388, 5.79, 10.822], [4.364, 3.748, 6.596], [9.666, 2.918, 11.094], [2.433, 8.42, 12.949], [2.082, 4.79, 7.246], [4.171, 7.804, 8.204], [0.012, 1.104, 6.918], [2.93, 9.194, 11.646], [4.382, 6.175, 7.924], [0.307, 8.926, 5.926], [2.952, 1.602, 7.401], [6.212, 10.103, 13.694], [8.773, 9.267, 11.06], [8.638, 5.238, 10.368], [5.761, 5.044, 12.972], [5.263, 8.869, 7.568], [7.532, 6.888, 14.574], [1.44, 2.617, 14.002], [6.665, 4.502, 8.717], [5.221, 7.171, 10.724], [1.779, 2.93, 9.138], [0.81, 10.486, 6.03], [8.524, 1.727, 10.981], [8.231, 9.89, 6.163], [1.684, 5.366, 12.474], [6.401, 0.13, 12.158], [3.1, 4.406, 12.492], [7.43, 1.412, 12.166], [0.596, 0.721, 8.416], [6.545, 3.932, 13.99], [6.554, 1.111, 15.92], [3.448, 6.298, 5.555], [4.139, 8.991, 5.265], [7.157, 9.52, 11.224], [3.331, 0.247, 11.435], [7.568, 2.27, 9.781], [2.056, 1.378, 8.734], [4.08, 0.472, 15.16], [9.204, 8.357, 9.769], [3.512, 8.381, 14.17], [6.63, 6.853, 9.996], [5.412, 2.782, 13.94], [10.013, 4.367, 10.339], [1.177, 9.222, 13.663], [1.498, 8.148, 5.135], [10.365, 4.466, 8.723], [5.649, 0.016, 15.183], [6.758, 9.815, 5.505], [2.825, 8.132, 7.346], [6.235, 3.167, 9.563], [8.307, 6.558, 8.016], [2.994, 7.885, 5.738], [4.292, 8.084, 9.762], [2.837, 0.641, 9.927], [4.626, 4.579, 11.835], [8.932, 0.849, 6.555], [9.283, 8.545, 12.427], [9.318, 9.075, 5.237], [3.603, 5.219, 6.816], [0.397, 2.699, 6.808], [4.455, 2.186, 7.202], [5.073, 0.924, 6.366], [5.372, 3.435, 10.939], [0.768, 4.966, 11.181], [5.297, 2.321, 8.602], [10.45, 8.149, 7.345], [1.056, 3.74, 7.916], [4.947, 0.453, 11.518], [9.045, 8.014, 8.174], [8.076, 9.159, 7.596], [2.118, 5.67, 23.805], [4.386, 2.792, 16.816], [9.114, 5.67, 23.802], [9.027, 8.248, 17.736], [7.037, 6.871, 17.592], [2.734, 5.954, 16.334], [2.102, 6.933, 12.415], [7.513, 0.456, 19.654], [9.107, 2.861, 23.861], [2.112, 0.42, 23.811], [0.365, 1.712, 23.439], [0.369, 0.458, 21.855], [9.282, 3.117, 18.582], [9.12, 9.549, 22.342], [9.118, 0.422, 23.813], [0.364, 3.185, 22.053], [3.866, 6.96, 23.437], [5.627, 9.041, 15.944], [9.145, 9.716, 20.236], [5.615, 8.11, 23.864], [7.21, 5.666, 19.594], [5.611, 0.42, 23.798], [9.932, 0.748, 16.44], [7.373, 0.453, 21.855], [2.116, 4.298, 22.334], [9.013, 4.535, 20.208], [5.715, 7.202, 19.648], [4.058, 9.887, 18.047], [2.109, 3.449, 18.271], [1.523, 7.552, 15.975], [9.111, 4.296, 22.335], [7.352, 5.706, 21.855], [0.307, 5.872, 19.787], [3.976, 0.497, 19.721], [1.418, 0.479, 15.825], [5.609, 4.3, 22.338], [2.118, 2.862, 23.862], [9.161, 6.971, 19.289], [2.116, 8.112, 23.863], [2.039, 4.528, 20.196], [2.12, 10.058, 20.182], [0.307, 4.511, 18.307], [7.37, 8.431, 22.052], [7.445, 9.416, 18.205], [5.611, 5.668, 23.816], [9.175, 1.772, 20.102], [3.854, 0.451, 21.85], [7.498, 4.141, 18.115], [5.616, 9.542, 22.334], [5.608, 2.86, 23.862], [4.004, 5.622, 14.944], [3.867, 8.427, 22.044], [5.7, 9.815, 20.172], [3.861, 1.711, 23.431], [6.299, 2.547, 17.286], [3.863, 3.174, 22.036], [9.901, 1.103, 14.373], [7.365, 6.96, 23.439], [0.369, 8.431, 22.042], [0.37, 5.708, 21.85], [7.358, 3.18, 22.043], [0.279, 0.353, 19.718], [0.368, 6.964, 23.433], [2.117, 9.548, 22.336], [3.87, 5.704, 21.853], [5.622, 8.503, 18.081], [5.626, 4.651, 20.196], [9.219, 9.304, 15.82], [7.361, 1.714, 23.433], [9.121, 8.11, 23.865], [3.426, 4.978, 18.018], [5.85, 1.609, 19.014], [0.516, 1.822, 18.235], [3.013, 2.098, 19.317], [2.784, 9.309, 16.25], [10.043, 3.418, 14.379], [9.329, 0.314, 10.798], [3.979, 7.394, 17.277], [8.067, 3.779, 13.52], [9.384, 6.637, 16.387], [9.567, 2.863, 16.357], [8.228, 1.417, 17.852], [9.802, 7.805, 14.397], [0.703, 5.327, 13.775], [1.968, 4.004, 16.228], [7.676, 5.863, 16.187], [5.452, 7.255, 14.239], [5.384, 7.75, 12.203], [3.727, 6.212, 19.7], [1.785, 7.093, 19.386], [1.172, 0.672, 13.84], [10.442, 9.747, 17.981], [2.571, 1.015, 12.622], [6.684, 4.382, 15.606], [3.45, 2.796, 14.902]]}, "structure_after_r2SCAN": {"cell_angstrom": [10.5, 10.5, 29.0], "elements": "Si Si O O O Si O Si Si O O Si O O Si O O O O O O Si O O Si Si Si Si O O O Si O O O O Si O Si O O O O O Si O O O Si O O Si O Si O O Si O O O Si O Si O O O O O Si O Si O O O O Hf O Hf O Hf O O Hf O Hf Hf O O Hf O O O Hf O Hf O Hf O O O Hf O Hf O Hf Hf O Hf O O O O O O O O O O O O Hf O O O O Hf Hf O O Hf O O O Hf Hf Hf O Hf O O Hf O O O O O Ce Ce O O O O O O Ce O O Ga Ce O Ce O Ga O O O Ce", "tags": "01101100010001111011011010111101100111011111110010010011101000001100010021211111222212222112121221111122111221211121212122121212122221222111221111111111111111111111111", "positions_angstrom": [[5.265, 9.789, 6.191], [7.565, 5.769, 9.238], [4.364, 5.782, 10.76], [4.364, 3.748, 6.596], [9.663, 2.897, 11.063], [2.428, 8.402, 12.865], [2.082, 4.79, 7.246], [4.171, 7.804, 8.204], [0.012, 1.104, 6.918], [2.937, 9.184, 11.575], [4.382, 6.175, 7.924], [0.307, 8.926, 5.926], [2.952, 1.602, 7.401], [6.201, 10.038, 13.556], [8.789, 9.258, 11.007], [8.624, 5.229, 10.367], [5.733, 5.075, 12.885], [5.263, 8.869, 7.568], [7.589, 6.729, 14.485], [1.301, 2.61, 13.628], [6.665, 4.502, 8.717], [5.214, 7.156, 10.697], [1.779, 2.931, 9.138], [0.81, 10.486, 6.03], [8.529, 1.702, 10.929], [8.231, 9.89, 6.163], [1.692, 5.365, 12.438], [6.416, 0.093, 12.044], [3.075, 4.386, 12.415], [7.435, 1.373, 12.101], [0.596, 0.721, 8.416], [6.467, 3.902, 13.838], [6.535, 1.118, 15.695], [3.448, 6.298, 5.555], [4.139, 8.991, 5.265], [7.17, 9.5, 11.102], [3.379, 0.222, 11.384], [7.584, 2.259, 9.732], [2.056, 1.378, 8.734], [4.077, 0.363, 15.049], [9.254, 8.337, 9.754], [3.49, 8.343, 14.094], [6.63, 6.85, 9.985], [5.31, 2.778, 13.73], [9.99, 4.356, 10.322], [1.146, 9.199, 13.532], [1.498, 8.148, 5.135], [10.365, 4.466, 8.723], [5.654, -0.044, 15.038], [6.758, 9.815, 5.505], [2.825, 8.132, 7.346], [6.246, 3.162, 9.544], [8.307, 6.558, 8.016], [2.994, 7.885, 5.738], [4.293, 8.092, 9.756], [2.828, 0.65, 9.924], [4.602, 4.572, 11.771], [8.932, 0.849, 6.555], [9.251, 8.524, 12.378], [9.318, 9.075, 5.237], [3.603, 5.219, 6.816], [0.397, 2.699, 6.808], [4.455, 2.186, 7.202], [5.073, 0.924, 6.366], [5.375, 3.427, 10.909], [0.711, 4.948, 11.207], [5.297, 2.321, 8.602], [10.45, 8.149, 7.345], [1.056, 3.74, 7.916], [4.983, 0.438, 11.391], [9.045, 8.014, 8.174], [8.076, 9.159, 7.596], [2.108, 5.65, 23.527], [4.338, 2.715, 16.579], [9.104, 5.65, 23.523], [9.05, 8.298, 17.613], [6.946, 6.825, 17.422], [2.638, 5.902, 16.056], [2.098, 6.925, 12.302], [7.505, 0.462, 19.399], [9.097, 2.84, 23.583], [2.103, 0.399, 23.533], [0.355, 1.691, 23.161], [0.359, 0.438, 21.577], [9.274, 3.112, 18.326], [9.11, 9.528, 22.063], [9.109, 0.401, 23.535], [0.354, 3.164, 21.775], [3.856, 6.939, 23.159], [5.733, 9.002, 15.805], [9.16, 9.691, 19.918], [5.606, 8.089, 23.586], [7.187, 5.683, 19.356], [5.601, 0.399, 23.519], [9.881, 0.757, 16.198], [7.364, 0.432, 21.577], [2.107, 4.277, 22.056], [9.0, 4.504, 19.933], [5.637, 7.191, 19.458], [4.024, 9.856, 17.821], [2.08, 3.418, 18.002], [1.412, 7.528, 15.77], [9.101, 4.275, 22.057], [7.342, 5.686, 21.577], [0.271, 5.84, 19.512], [3.975, 0.498, 19.469], [1.422, 0.581, 15.584], [5.599, 4.279, 22.06], [2.108, 2.841, 23.584], [9.103, 6.959, 19.124], [2.106, 8.092, 23.585], [2.007, 4.499, 19.911], [2.117, 10.029, 19.914], [0.288, 4.504, 18.008], [7.36, 8.41, 21.774], [7.424, 9.404, 17.983], [5.601, 5.647, 23.538], [9.16, 1.761, 19.85], [3.844, 0.43, 21.572], [7.531, 4.206, 17.797], [5.607, 9.521, 22.056], [5.598, 2.84, 23.584], [3.975, 5.656, 14.737], [3.857, 8.406, 21.766], [5.692, 9.796, 19.895], [3.851, 1.69, 23.153], [6.255, 2.56, 17.032], [3.853, 3.154, 21.758], [9.818, 1.043, 14.164], [7.355, 6.939, 23.161], [0.359, 8.41, 21.764], [0.36, 5.687, 21.572], [7.348, 3.16, 21.764], [0.298, 0.363, 19.458], [0.359, 6.943, 23.155], [2.108, 9.527, 22.058], [3.86, 5.683, 21.575], [5.603, 8.499, 17.898], [5.617, 4.617, 19.9], [9.2, 9.268, 15.658], [7.352, 1.693, 23.155], [9.111, 8.089, 23.587], [3.381, 4.955, 17.711], [5.837, 1.612, 18.771], [0.492, 1.836, 17.981], [2.952, 2.059, 19.064], [2.669, 9.272, 16.116], [9.979, 3.413, 14.122], [9.358, 0.302, 10.768], [3.902, 7.397, 16.983], [7.976, 3.734, 13.336], [9.368, 6.62, 16.333], [9.511, 2.853, 16.102], [8.209, 1.409, 17.606], [9.773, 7.708, 14.309], [0.768, 5.376, 13.785], [1.962, 3.898, 15.936], [7.693, 5.725, 16.142], [5.473, 7.219, 14.201], [5.379, 7.737, 12.171], [3.69, 6.163, 19.423], [1.728, 7.053, 19.05], [1.082, 0.633, 13.63], [10.518, 9.758, 17.712], [2.689, 0.961, 12.643], [6.603, 4.316, 15.446], [3.347, 2.58, 14.675]]}, "run_times": ["melt and quench of 2 cells with the learned potential PET-MAD, 64 runs (167 atoms): 2,063 to 5,001 s each on 4 vCPUs (AMD EPYC, Intel Xeon).", "r²SCAN relaxation, 128 runs (167 atoms): 434 to 13,799 s each on 16 vCPUs (AMD EPYC, Intel Xeon).", "HSE06 single point, 4 runs (167 atoms): 563 to 1,136 s each on 16 vCPUs (AMD EPYC, Intel Xeon)."]}